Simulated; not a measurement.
{"material": "amorphous SiO₂/largely crystalline HfO₂ with an oxide layer of 75% Y and 25% Eu", "family": "dipole layers between amorphous silica and largely crystalline hafnia", "design": {"dopant": "Y", "codopant": "Eu", "share": 25}, "added_cations_1e14_per_cm2": {"Eu": 1.81, "Y": 5.44}, "method": "Learned potentials made this structure. NEP89 quenched the two films, and PET-MAD relaxed them, and then, with every mass set to 25 u, melted the middle of the stack at 5000 K, held it at 3200 K for 4.5 ps, cooled it to 1400 K in 9 ps and then to 100 K, and relaxed it. r²SCAN in VASP at 420 eV (PAW, Γ point, dipole correction) then relaxed it for up to 12 steps, towards 0.12 eV/Å. Atoms tagged 0 stayed where the potentials put them, and those tagged 2 moved as one body. A threshold shift is the vacuum step of a blank, which is the same stack with a layer of HfO₂, less this stack's. The learned potential is poor for open 4f shells, so it melted Y in place of Eu, and only the DFT relaxation tells the two apart. There Eu is trivalent, with its 4f electrons held in the core, so their levels are left out of the gap. Our DFT code has no PAW file of Eu, Gd or Yb with 4f in the core, so VASP calculated these cells. The undoped ones are our DFT code's.", "check_against_measurements": "This method missed its check: for six elements, differences between mean shifts were 0.32 V off, where 0.25 was allowed and predicting no change gives 0.44. That supports a large change's direction, and not its size. The other quantities are unchecked. No measured shift was compared for Eu. Measured with Y alone, in other stacks: −0.14 V for 0.1 nm of its oxide, and −0.22 V for 0.7 nm (Zheng et al., IEEE Transactions on Electron Devices, 2022).", "limits": "There is no silicon channel, gate metal or fixed charge, and the layer was put at the interface by hand. The potentials have no explicit long-range electrostatics. PET-MAD's energies favour large dipoles more than r²SCAN's do, so it probably exaggerates differences between layers. The slab's free faces can set its gap. The melt's height is fixed by an assumed volume for each oxide, which the added thickness mostly repeats.", "note": "This is one small glass. Its step scatters from glass to glass by 0.6 to 1.2 V, depending on the layer, so only the mean of many is a prediction. A state's shares are of its weight inside VASP's PAW spheres, and another division would give other shares.", "zero_of_the_shifts": "The blank only adds HfO₂ to HfO₂, which should shift nothing, yet its vacuum step lies 0.26 ± 0.05 V from that of the stack with no layer, for an unknown cause. So the zero of these shifts is unsure by about that much, and those from the blank were mostly more negative than the measured ones.", "threshold_shift_of_all_cells_V": {"mean": -0.601, "standard_error": 0.073, "cells": 128, "mean_from_the_stack_with_no_layer": -0.336}, "r2SCAN": {"vacuum_step_hafnia_less_silica_eV": -1.593, "slab_gap_eV": 4.03, "highest_filled_state_shares": {"Si": 0.0, "O": 0.93, "Hf": 0.01, "Y": 0.05, "Eu": 0.0}, "lowest_empty_state_shares": {"Si": 0.0, "O": 0.18, "Hf": 0.77, "Y": 0.04, "Eu": 0.02}, "threshold_shift_V": 0.049, "largest_force_left_eV_per_angstrom": 1.237, "dopants": {"Eu": {"effective_coordination_number": 5.37, "oxygen_bond_angstrom": 2.29, "share_of_its_oxygens_on_Si": 0.4, "share_of_its_oxygens_on_Hf": 0.5}, "Y": {"effective_coordination_number": 5.18, "oxygen_bond_angstrom": 2.242, "share_of_its_oxygens_on_Si": 0.29, "share_of_its_oxygens_on_Hf": 0.71}}, "Si_O_Si_bridges": 42, "oxygens_on_one_Si": 11, "O_O_bonds": 0}, "structure_from_the_learned_potentials": {"cell_angstrom": [10.5, 10.5, 29.0], "elements": "Si O Si Si Si O O O O Si O O Si O O O O O Si O O Si O O Si Si O Si O Si O O O O Si O O Si O Si O O O Si Si O Si Si Si O Si O O O Si O O O O O O O O Si O O O O O Si O O Hf O Hf O O O O O O Hf O O O Hf Hf O Hf O O Hf Hf Hf O O Hf O Hf O O Hf Hf Hf O Hf O O O Hf O O Hf Hf Hf O O O O O O Hf O O Hf O O O O O O O O O O Hf O O Hf Hf O O O O Y O O Y O Eu Y O O O Eu Y O O Y O Y O O O", "tags": "00001001110001000001110011011001110110111000011011000011100110111100100022121212221221212222211121112112212222112212212112211122222111111211111111111111111111111111", "positions_angstrom": [[8.664, 9.329, 6.151], [10.185, 8.838, 6.09], [7.684, 6.596, 6.004], [7.259, 2.282, 8.43], [7.005, 8.536, 11.581], [2.057, 10.131, 6.072], [5.978, 1.662, 7.636], [1.908, 6.007, 12.029], [3.454, 5.348, 14.114], [2.63, 2.282, 9.142], [9.453, 3.037, 5.157], [3.985, 9.291, 7.547], [4.941, 5.082, 6.177], [0.414, 9.98, 10.408], [10.035, 4.465, 7.406], [1.264, 8.725, 8.136], [8.048, 9.364, 7.671], [1.68, 3.224, 8.203], [7.469, 8.053, 8.47], [3.959, 0.422, 12.07], [3.741, 7.142, 9.202], [3.028, 1.055, 13.27], [6.226, 5.941, 5.661], [8.746, 0.332, 5.54], [4.868, 5.983, 9.153], [1.993, 5.79, 13.664], [8.416, 2.32, 7.314], [8.08, 0.968, 11.054], [3.867, 2.962, 9.869], [5.539, 1.998, 6.09], [4.389, 0.881, 5.82], [8.662, 3.208, 17.656], [0.549, 7.432, 10.319], [7.798, 1.09, 9.482], [3.386, 0.126, 6.861], [1.607, 1.764, 10.327], [0.603, 4.918, 9.871], [2.026, 5.938, 6.024], [7.682, 10.016, 11.677], [4.173, 9.587, 11.203], [6.895, 3.527, 9.324], [6.88, 1.986, 5.167], [7.811, 8.13, 5.402], [4.512, 8.522, 8.848], [0.859, 4.606, 8.32], [9.63, 1.351, 11.499], [0.649, 0.865, 11.226], [1.22, 8.806, 6.514], [0.596, 6.001, 11.068], [5.46, 5.588, 10.509], [9.922, 4.499, 5.777], [8.8, 5.603, 5.382], [1.813, 5.718, 7.625], [5.887, 7.891, 8.33], [9.75, 5.172, 13.553], [3.422, 2.531, 13.685], [7.425, 7.628, 12.801], [4.932, 5.23, 7.78], [3.539, 5.602, 5.559], [2.724, 8.985, 10.642], [1.411, 0.775, 12.738], [0.9, 5.006, 5.261], [4.905, 9.796, 9.773], [1.285, 8.764, 9.801], [7.587, 8.04, 10.089], [9.797, 5.632, 11.992], [4.967, 3.49, 5.866], [1.839, 7.519, 5.771], [8.886, 3.963, 14.147], [8.409, 1.913, 5.743], [7.998, 6.759, 7.618], [3.024, 1.074, 8.105], [6.196, 5.28, 22.317], [7.308, 3.53, 22.027], [4.671, 0.188, 19.667], [10.029, 0.028, 21.829], [5.752, 1.937, 15.456], [7.638, 1.781, 23.841], [5.906, 3.8, 13.343], [4.829, 1.778, 23.793], [10.028, 3.523, 21.825], [3.532, 0.028, 23.416], [3.571, 5.157, 19.554], [2.06, 0.027, 22.024], [7.309, 0.032, 22.027], [1.71, 8.81, 18.252], [0.944, 1.777, 22.306], [6.015, 5.267, 20.198], [0.946, 8.778, 22.309], [2.387, 8.779, 23.838], [2.387, 1.78, 23.832], [8.784, 3.528, 23.414], [0.946, 5.276, 22.307], [9.925, 3.6, 19.646], [6.016, 3.368, 18.205], [9.469, 1.394, 14.995], [6.197, 8.782, 22.315], [3.202, 10.336, 18.187], [9.876, 6.935, 19.752], [0.643, 5.267, 20.222], [4.78, 0.03, 21.833], [4.799, 6.917, 19.663], [10.483, 7.104, 15.957], [8.783, 0.03, 23.416], [7.64, 5.279, 23.843], [1.82, 1.642, 18.388], [10.081, 1.779, 23.785], [4.83, 5.279, 23.792], [2.058, 7.028, 22.025], [6.193, 1.781, 22.316], [3.237, 7.504, 18.479], [3.541, 4.07, 16.707], [3.532, 7.027, 23.417], [3.53, 3.528, 23.416], [9.667, 10.452, 19.71], [10.027, 7.027, 21.825], [4.83, 8.777, 23.788], [5.483, 8.856, 20.129], [2.387, 5.278, 23.838], [0.746, 8.782, 20.15], [3.497, 1.998, 19.519], [8.786, 7.028, 23.417], [7.64, 8.784, 23.842], [6.006, 1.709, 20.183], [4.762, 3.607, 19.739], [6.257, 8.999, 15.964], [4.779, 7.028, 21.832], [10.082, 5.276, 23.782], [4.779, 3.528, 21.833], [2.059, 3.53, 22.02], [10.082, 8.773, 23.785], [0.516, 7.131, 18.11], [6.216, 7.118, 18.25], [8.77, 5.333, 19.298], [5.879, 0.216, 18.06], [7.278, 8.815, 17.737], [1.462, 1.708, 16.383], [7.308, 7.031, 22.032], [7.344, 1.798, 18.434], [4.602, 3.905, 14.921], [0.702, 1.762, 20.176], [8.644, 8.58, 19.531], [8.389, 0.078, 18.017], [0.406, 5.281, 16.449], [7.061, 7.1, 14.811], [0.981, 8.898, 16.346], [0.881, 3.448, 18.254], [5.599, 3.466, 11.111], [0.788, 4.637, 13.901], [10.314, 3.205, 15.989], [7.152, 5.135, 17.709], [1.425, 7.068, 14.488], [6.228, 5.268, 15.718], [5.323, 8.623, 11.846], [0.752, 0.189, 15.078], [2.2, 5.28, 17.831], [8.482, 7.57, 16.681], [0.559, 0.062, 18.313], [4.781, 0.158, 16.059], [8.684, 1.832, 19.916], [7.449, 2.362, 14.018], [7.158, 1.99, 11.892], [3.075, 0.07, 14.575], [9.242, 6.452, 14.451]]}, "structure_after_r2SCAN": {"cell_angstrom": [10.5, 10.5, 29.0], "elements": "Si O Si Si Si O O O O Si O O Si O O O O O Si O O Si O O Si Si O Si O Si O O O O Si O O Si O Si O O O Si Si O Si Si Si O Si O O O Si O O O O O O O O Si O O O O O Si O O Hf O Hf O O O O O O Hf O O O Hf Hf O Hf O O Hf Hf Hf O O Hf O Hf O O Hf Hf Hf O Hf O O O Hf O O Hf Hf Hf O O O O O O Hf O O Hf O O O O O O O O O O Hf O O Hf Hf O O O O Y O O Y O Eu Y O O O Eu Y O O Y O Y O O O", "tags": "00001001110001000001110011011001110110111000011011000011100110111100100022121212221221212222211121112112212222112212212112211122222111111211111111111111111111111111", "positions_angstrom": [[8.664, 9.329, 6.151], [10.185, 8.838, 6.09], [7.684, 6.596, 6.004], [7.259, 2.282, 8.43], [6.966, 8.524, 11.563], [2.057, 10.131, 6.072], [5.978, 1.662, 7.636], [1.869, 5.763, 12.052], [3.038, 5.091, 14.47], [2.6, 2.268, 9.125], [9.453, 3.037, 5.157], [3.985, 9.291, 7.547], [4.941, 5.082, 6.177], [0.349, 9.924, 10.363], [10.035, 4.465, 7.406], [1.264, 8.725, 8.136], [8.048, 9.364, 7.671], [1.68, 3.224, 8.203], [7.469, 8.053, 8.47], [3.904, 0.46, 12.012], [3.754, 7.142, 9.222], [2.884, 0.96, 13.199], [6.226, 5.941, 5.661], [8.746, 0.332, 5.54], [4.928, 6.028, 9.129], [1.746, 5.592, 13.686], [8.416, 2.32, 7.314], [7.997, 0.94, 11.008], [3.819, 2.96, 9.875], [5.539, 1.998, 6.09], [4.389, 0.881, 5.82], [8.38, 3.264, 17.389], [0.671, 7.386, 10.334], [7.756, 1.045, 9.435], [3.386, 0.126, 6.861], [1.543, 1.724, 10.253], [0.608, 4.877, 9.866], [2.026, 5.938, 6.024], [7.638, 10.005, 11.69], [4.162, 9.617, 11.171], [6.907, 3.53, 9.319], [6.88, 1.986, 5.167], [7.811, 8.13, 5.402], [4.512, 8.522, 8.848], [0.859, 4.606, 8.32], [9.545, 1.334, 11.413], [0.553, 0.841, 11.12], [1.22, 8.806, 6.514], [0.602, 5.95, 11.054], [5.501, 5.615, 10.493], [9.922, 4.499, 5.777], [8.8, 5.603, 5.382], [1.813, 5.718, 7.625], [5.887, 7.891, 8.33], [9.482, 5.111, 13.336], [3.229, 2.392, 13.756], [7.385, 7.561, 12.733], [4.932, 5.23, 7.78], [3.539, 5.602, 5.559], [2.727, 9.028, 10.589], [1.294, 0.748, 12.619], [0.9, 5.006, 5.261], [4.934, 9.803, 9.762], [1.292, 8.746, 9.783], [7.574, 8.053, 10.084], [9.711, 5.693, 11.859], [4.967, 3.49, 5.866], [1.839, 7.519, 5.771], [8.537, 3.892, 13.722], [8.409, 1.913, 5.743], [7.998, 6.759, 7.618], [3.024, 1.074, 8.105], [5.903, 5.289, 21.918], [7.015, 3.539, 21.628], [4.441, 0.174, 19.332], [9.736, 0.036, 21.43], [5.571, 1.88, 15.406], [7.345, 1.79, 23.442], [5.575, 3.697, 13.313], [4.536, 1.786, 23.394], [9.735, 3.532, 21.426], [3.239, 0.036, 23.017], [3.336, 5.216, 19.358], [1.767, 0.035, 21.625], [7.016, 0.041, 21.628], [1.499, 8.868, 17.933], [0.651, 1.786, 21.907], [5.758, 5.243, 19.743], [0.653, 8.786, 21.91], [2.095, 8.787, 23.44], [2.094, 1.789, 23.433], [8.491, 3.536, 23.015], [0.653, 5.285, 21.908], [9.592, 3.572, 19.296], [5.773, 3.336, 17.84], [9.1, 1.365, 14.806], [5.904, 8.79, 21.916], [3.046, 10.343, 17.761], [9.583, 6.996, 19.398], [0.416, 5.286, 19.814], [4.487, 0.039, 21.434], [4.56, 6.921, 19.317], [10.255, 7.066, 15.741], [8.49, 0.038, 23.017], [7.347, 5.287, 23.444], [1.731, 1.811, 17.984], [9.789, 1.787, 23.386], [4.537, 5.288, 23.393], [1.765, 7.036, 21.626], [5.901, 1.789, 21.917], [2.983, 7.527, 18.189], [3.117, 3.295, 17.286], [3.239, 7.035, 23.018], [3.237, 3.536, 23.017], [9.514, 10.55, 19.297], [9.734, 7.035, 21.426], [4.537, 8.786, 23.39], [5.296, 8.846, 19.789], [2.094, 5.286, 23.439], [0.489, 8.839, 19.78], [3.227, 1.848, 19.391], [8.493, 7.036, 23.018], [7.347, 8.792, 23.444], [5.755, 1.696, 19.781], [4.365, 3.536, 19.227], [6.067, 8.948, 15.676], [4.486, 7.036, 21.433], [9.789, 5.284, 23.383], [4.486, 3.536, 21.435], [1.766, 3.538, 21.622], [9.789, 8.781, 23.386], [0.278, 7.182, 17.83], [5.962, 7.167, 17.894], [8.528, 5.365, 19.048], [5.715, 0.129, 17.762], [7.064, 8.843, 17.496], [1.225, 1.751, 15.993], [7.015, 7.04, 21.634], [7.07, 1.779, 18.072], [4.447, 3.729, 14.891], [0.45, 1.775, 19.787], [8.41, 8.638, 19.188], [8.216, 0.113, 17.649], [0.316, 5.304, 16.229], [6.798, 7.029, 14.698], [0.772, 8.838, 16.057], [0.528, 3.424, 17.921], [5.54, 3.484, 11.035], [0.476, 4.486, 13.766], [10.081, 3.238, 15.723], [6.874, 5.15, 17.584], [1.129, 6.971, 14.244], [5.819, 5.205, 15.606], [5.287, 8.644, 11.85], [0.43, 0.146, 14.827], [1.833, 5.316, 17.825], [8.27, 7.551, 16.474], [0.433, 0.146, 17.908], [4.548, 0.015, 15.832], [8.417, 1.836, 19.559], [7.239, 2.215, 13.931], [7.012, 1.943, 11.798], [2.879, -0.143, 14.39], [8.966, 6.275, 14.358]]}, "run_times": ["melt and quench of 2 cells with the learned potential PET-MAD, 64 runs (164 atoms): 2,312 to 5,777 s each on 4 vCPUs (AMD EPYC, Intel Xeon).", "r²SCAN relaxation in VASP, 128 runs (164 atoms): 1,114 to 4,416 s each on 16 vCPUs (AMD EPYC, Intel Xeon).", "HSE06 single point in VASP, 4 runs (164 atoms): 1,417 to 2,151 s each on 16 vCPUs (AMD EPYC)."]}